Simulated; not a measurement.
{"formula": "CsMnAcBr6", "space_group": "P-31c", "property": "electric field gradients and quadrupole couplings", "method": {"name": "r²SCAN+U+rVV10 (U = 1.7 eV on Mn)", "program": "dft", "known_error": "In our tests on 74 crystals, none a known magnet or with a U, 83 quadrupole couplings lay typically 10% from the measured ones, but small ones can be far off, and in four salts with nearly degenerate d orbitals Fe's Mössbauer splittings were mostly 1.6 to 3 times too large."}, "notes": ["The gradients are for atoms at rest. Vzz is the tensor's principal value of largest size. A coupling is the size of eQVzz/h, for the isotope's tabulated quadrupole moment Q (Stone, IAEA, INDC(NDS)-0833, 2021).", "We haven't compared a gradient at Ac with measurement, so the known error doesn't cover it.", "The gradients are those of the magnetic state, whose order, uneven filling of the orbitals or slight distortion can give a site a gradient or an asymmetry that the structure's symmetry forbids. Where it makes a site's atoms differ, the largest is given. An NQR line leaves out the hyperfine field of that order, which would split it.", "The values leave out spin–orbit coupling.", "The remaining notes are on the crystal's structure and ground state.", "In our tests on five chlorides and bromides, the gap in r²SCAN with a U was up to 1.5 eV too narrow.", "r²SCAN+U+rVV10 can choose the wrong magnetic order, or give one to a crystal that really has none."], "caution": "Some of these results are doubtful; see the notes after them.", "structure": {"cell": {"a": 7.483, "c": 15.306}, "sites": [["Cs", "2b", 0, 0, 0], ["Mn", "2c", "1/3", "2/3", 0.25], ["Ac", "2d", "2/3", "1/3", 0.25], ["Br", "12i", 0.0329, 0.3889, 0.1434]], "relaxed_in": "r²SCAN+U+rVV10 (U = 1.7 eV on Mn)", "starting_structure": "a calculated one from the Alexandria database"}, "values": {"sites": {"Cs": {"Vzz_1e21_V_per_m2": -2.33, "asymmetry": 0.0, "isotope": "133Cs", "quadrupole_coupling_size_MHz": 0.193, "highest_NQR_line_MHz": 0.041}, "Mn": {"Vzz_1e21_V_per_m2": -0.59, "asymmetry": 0.0, "isotope": "55Mn", "quadrupole_coupling_size_MHz": 4.68, "highest_NQR_line_MHz": 1.4}, "Ac": {"Vzz_1e21_V_per_m2": 8.9, "asymmetry": 0.0}, "Br": {"Vzz_1e21_V_per_m2": 9.4, "asymmetry": 0.9, "Vzz_axis": "towards a neighbouring Mn", "isotope": "79Br", "quadrupole_coupling_size_MHz": 70.2, "highest_NQR_line_MHz": 39.5}}}, "ground_state": {"method": "r²SCAN+U+rVV10", "program": "dft", "energy_above_hull_meV_per_atom": 119, "magnetic_order": "ferromagnetic", "kind_of_order_is_decided_in_this_method": false}, "notes_on_the_results": {"notes": ["By Löwdin's projections, Br's p orbital along the axis of Vzz holds 1.79 electrons, and the two across it 1.83 each on average. These counts move charge from anions to cations, so they compare only between sites with like neighbours, and to about 0.03 electron. In our tests an imbalance of under 0.2 electron followed the gradient poorly.", "Where the asymmetry is near 1, Vzz's sign and axis say little.", "The remaining notes are on the crystal's structure and ground state.", "The magnetic order is undecided, since the lowest states are too close to rank with confidence. The spins lie 7.5 Å or more apart and hardly couple, so they would be paramagnetic at all but the lowest temperatures.", "The gap depends on the order: in r²SCAN+U+rVV10 and on the same k-points, another state, with opposed spins and no net moment, has a gap that is 0.13 eV wider."]}, "run_times": {"this_property": ["r²SCAN+U+rVV10 single point with electric field gradients (18 atoms, 75 k-points, spin-polarised): 80 s on 16 vCPUs (Intel Xeon).", "r²SCAN+U+rVV10 single point (18 atoms, 75 k-points, spin-polarised): 56 s on 16 vCPUs (Intel Xeon).", "Together these used 36 vCPU-minutes."]}}